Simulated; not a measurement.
{"formula": "CuCr4SnSe8", "space_group": "F-43m", "property": "band gap", "method": {"name": "HSE06, without phonons or spin–orbit coupling", "program": "dft", "known_error": "In our tests HSE06 left no gap in two magnets that are measured to have one of about 1 eV or more."}, "notes": ["The calculation keeps the crystal's symmetry, so it could miss a gap that needs orbitals or charges to order, or atoms to pair.", "The remaining notes are on the crystal's structure and ground state.", "Without a U, r²SCAN can turn an insulating sulfide or selenide with moments into a metal, as r²SCAN did GaV₄S₈ in our tests, though most such metals had no gap in HSE06 either.", "r²SCAN can give a metal moments that are too large, or that the real one lacks, and can choose the wrong order."], "values": {"band_gap_eV": 0.0}, "structure": {"cell": {"a": 10.699}, "sites": [["Cu", "4a", 0, 0, 0], ["Cr", "16e", 0.6301, 0.6301, 0.6301], ["Sn", "4c", 0.25, 0.25, 0.25], ["Se", "16e", 0.3915, 0.3915, 0.3915], ["Se", "16e", 0.8669, 0.8669, 0.8669]], "relaxed_in": "r²SCAN", "starting_structure": "a calculated one, made by putting other elements into a structure from the Materials Project or the Crystallography Open Database and relaxing it with the learned potential PET-OMat"}, "ground_state": {"method": "r²SCAN", "program": "dft", "energy_above_hull_meV_per_atom": 19, "band_gap_eV": 0.0, "band_gap_with_spin_orbit_eV": 0.0, "magnetic_order": "ferromagnetic"}, "notes_on_the_results": {"notes": ["It isn't counted as a half-metal in HSE06: the majority spin has a gap of 0.09 eV, but the Fermi level lies at or beyond its lower edge."]}, "run_times": {"this_property": ["HSE06 single point with band energies (14 atoms, 4×4×4 k-mesh, bands at 4 k-points, spin-polarised): 7.2 min on 16 vCPUs (AMD EPYC).", "HSE06 single point with band energies (14 atoms, 4×4×4 k-mesh, bands at 4 k-points, spin-polarised): 3.8 min on 32 vCPUs (AMD EPYC).", "PBEsol+U single point, 6 runs (14 atoms, 2×2×2 k-mesh, spin-polarised): 8 to 18 s each on 4 vCPUs, summing to 79 s.", "PBEsol+U search for the lowest filling of the orbitals (14 atoms, 2×2×2 k-mesh, spin-polarised, light settings): 3.0 min on 4 vCPUs (Intel Xeon Platinum 8488C).", "Together these used 4.2 vCPU-hours."]}}